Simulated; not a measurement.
{"formula": "Lu2O2(O2)", "space_group": "C2/m", "property": "point defect", "of": {"defect": "O vacancy", "site": ["O", "4i", 0.4042, 0, 0.5478]}, "method": {"name": "HSE06 supercell at one k-point, with the atoms held where r²SCAN left them after a search in PBEsol, and corrected for its size", "program": "VASP 6.6.1, with our DFT code for the band gap and the permittivities, and pydefect 0.10.1 for the correction", "known_error": "Seven anion vacancies' levels were 0.5 eV from measured ones on average."}, "notes": ["The remaining notes are on the crystal's structure and ground state.", "The gap in r²SCAN is typically 20 to 30% too narrow, by our tests."], "caution": "Some of these results are doubtful; see the notes after them.", "values": {"host_band_gap_eV": 5.93, "stable_charges": [0, -1, -3, -4], "further_charges_may_be_stable": true, "transition_levels": [{"charges": "0/-1", "above_valence_band_eV": 3.05, "below_conduction_band_eV": 2.88}, {"charges": "-1/-3", "above_valence_band_eV": 3.34, "below_conduction_band_eV": 2.59}, {"charges": "-3/-4", "above_valence_band_eV": 3.65, "below_conduction_band_eV": 2.27}]}, "structure": {"cell": {"a": 6.762, "b": 3.577, "c": 6.035, "beta": 95.77}, "sites": [["Lu", "4i", 0.1795, 0, 0.2278], ["O", "4i", 0.1454, 0, 0.8535], ["O", "4i", 0.4042, 0, 0.5478]], "relaxed_in": "r²SCAN", "starting_structure": "a calculated one from the Alexandria database"}, "ground_state": {"method": "r²SCAN", "program": "our DFT code", "energy_above_hull_meV_per_atom": 25, "magnetic_order": "none"}, "notes_on_the_results": {"notes": ["Charges from +2 to −4 were calculated, in a supercell of 72 atoms whose images lie 9.5 Å apart. There, at one mean-value k-point, away from Γ, VASP relaxed 14 defect structures with PBEsol, and then, with r²SCAN, the best at each charge that the defect held. A relaxation stops, often at its first step in the second functional, once it is predicted to gain under 4 meV more in the first or 8 meV in the second, and that gain is counted. One that runs out of steps may have up to 50 meV left. The size correction (after Kumagai and Oba) uses a static permittivity of 10.1 to 11.4 by axis. Of two sites it is on the one that is lowest at a charge of 0, by 0.00 eV in PBEsol. Its other charges were started only there, and on another site its levels may differ.", "VASP then ran HSE06 on five of the defect's structures and on the perfect cell, with the atoms held. Those are the states that were stable in r²SCAN or might become so, and the hybrid hasn't tested any other charge. The valence-band top is the perfect cell's highest level, moved by r²SCAN's step from its k-point to the true top, and the gap of 5.9 eV is HSE06's by our DFT code.", "As the Fermi level rises through the gap, the defect's charge goes from 0 to −1, then −3, then −4. (0/−1) lies 3.05 eV above the valence-band top and 2.88 eV below the conduction-band bottom. (−1/−3) lies 3.34 eV above the valence-band top and 2.59 eV below the conduction-band bottom. It takes more than one electron at once, but there the charge −2 lies 0.02 eV higher, so near that a negative U isn't shown. (−3/−4) lies 3.65 eV above the valence-band top and 2.27 eV below the conduction-band bottom. No positive state was found to be stable in the gap.", "Counting from the valence-band top, the study from r²SCAN's energies, in the same gap, has (0/−1) at 2.77 eV; (−1/−2) at 3.08 eV; (−2/−3) at 3.35 eV; (−3/−4) at 3.67 eV.", "At a charge of 0, its nearest O (at first 1.47 Å away) moves about 0.3 Å inwards. At a charge of −1, with one unpaired electron and 88% of the atoms' spin on two O, its nearest O (at first 1.47 Å away) moves about 0.25 Å inwards. At a charge of −3, with one unpaired electron and 88% of the atoms' spin on two O, its nearest O (at first 1.47 Å away) moves about 0.1 Å inwards. At a charge of −4, its nearest O (at first 1.47 Å away) moves about 0.05 Å inwards.", "At a charge of −4, HSE06 leaves a force of 0.9 eV/Å, net of any in the perfect cell, on an atom, so that state might gain up to some tenths of an eV by relaxing.", "In the study in r²SCAN, the last electron at a charge of −3 and −4 is bound hardly more deeply, if at all, than one that traps itself in the perfect crystal, which gains 2.67 eV with its self-interaction avoided. So it may belong or pass to the host, and those charges may not be stable. HSE06 often makes so wide a gap too narrow, by a few tenths of an eV or, in the widest, by over 2 eV, so levels may lie further from one edge or both than is given, and one just inside the true gap may be missed."]}, "run_times": {"this_property": ["Our DFT code, r²SCAN single point (6 atoms, 128 k-points): 6 s on 4 vCPUs (AMD EPYC).", "Our DFT code, HSE06 single point with band energies (6 atoms, 81 k-points, bands at 8 k-points): 38 s on 16 vCPUs (Intel Xeon).", "Our DFT code, r²SCAN single point with band energies (6 atoms, 256 k-points, bands at 4 k-points): 7 s on 4 vCPUs (Intel Xeon Platinum 8488C).", "Our DFT code, r²SCAN DFPT Γ-point phonons, permittivity and Born charges with their ground state (6 atoms, 128 k-points, further k-points of its own for the field's response): 11 s on 16 vCPUs (AMD EPYC).", "pydefect, finite-size charge corrections, 20 runs: 2 to 4 s each on 4 vCPUs (Intel Xeon), summing to 44 s.", "Its runs, timed or not, include those on the perfect crystal, and the semilocal search for the defect's structures."]}}